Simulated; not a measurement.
{"formula": "BaCuGaF6", "space_group": "C2", "property": "lattice thermal conductivity", "of": {"temperature_K": 300}, "method": {"name": "harmonic phonons by finite displacements in r²SCAN", "program": "Our DFT code for the forces and phonopy 4.13 for the interpolation, with our own scripts for the force constants and sums", "known_error": "In our tests of r²SCAN, 11 of 136 crystals with a measured structure had an imaginary mode, and in 7 crystals whose lowest mode was at 20i to 73i cm⁻¹, VASP's lay within 9 cm⁻¹ of it."}, "notes": ["Wavevectors q are in the reciprocal axes of the conventional cell. After ≡ comes the shortest equivalent one.", "The remaining notes are on the crystal's structure and ground state.", "r²SCAN puts Cu's and Ag's filled d levels too high, so such a compound's gap is typically 1 to 2 eV too narrow, and can close."], "values": {"conductivity_W_per_m_K": null}, "structure": {"cell": {"a": 5.566, "b": 9.66, "c": 5.245, "beta": 92.63}, "sites": [["Ba", "2a", 0, 0, 0], ["Cu", "2b", 0, 0.3341, 0.5], ["Ga", "2b", 0, 0.678, 0.5], ["F", "4c", 0.1785, 0.543, 0.3359], ["F", "4c", 0.1846, 0.821, 0.3366], ["F", "4c", 0.2258, 0.693, 0.7764]], "relaxed_in": "r²SCAN", "starting_structure": "a calculated one from the Alexandria database"}, "ground_state": {"method": "r²SCAN", "program": "our DFT code", "energy_above_hull_meV_per_atom": 127, "magnetic_order": "none"}, "notes_on_the_results": {"notes": ["No conductivity was calculated, since the Boltzmann equation needs every phonon to be real.", "There are imaginary modes at 5 of the 6 wavevectors that were calculated. The lowest calculated mode is 44i cm⁻¹ at q = (1, 0, 1/2) ≡ (0, 1, 1/2). It has 52% of its kinetic energy on F, 35% on Ba and 13% on Cu. F moves furthest. So the crystal would distort at 0 K, unless zero-point motion prevents it. Heat can make such a structure stable, which harmonic phonons can't show."]}, "run_times": {"this_property": ["Our DFT code, r²SCAN single point, 33 runs (9 atoms, 192 k-points): 24 to 38 s each on 4 vCPUs (Intel Xeon), summing to 15 min.", "Our DFT code, r²SCAN single point, 98 runs (18 atoms, 96 k-points): 8 to 32 s each on 16 vCPUs, summing to 26 min.", "Our DFT code, r²SCAN DFPT permittivity and Born charges with their ground state (9 atoms, 5×5×5 k-mesh, further k-points of its own for the field's response): 16 s on 16 vCPUs (AMD EPYC).", "phonopy, phonon spectrum and thermal properties from given force constants (9 atoms): 5 s on 4 vCPUs (AMD EPYC).", "phonopy, phonon density of states from given force constants (9 atoms): 3 s on 4 vCPUs (AMD EPYC).", "Together these used 8.1 vCPU-hours."]}}